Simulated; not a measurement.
{"formula": "MgIn4", "space_group": "C2", "property": "orbital make-up of the electronic states", "method": {"name": "r²SCAN, with Löwdin's projections of the states", "program": "our DFT code", "known_error": "In our tests on 61 crystals, our DFT code and VASP agreed within 0.05 eV on a centre and 1 point on a share nine times in ten, but another choice of orbitals often changes a share by 10 to 60% of itself, and typically moves a centre by 0.1 eV, or by 0.3 for an early metal's d and 0.7 for a metal's p."}, "notes": ["Our DFT code projects the states on free atoms' orbitals, made orthogonal by Löwdin's method, and our own script averages over energy, so counts and shares are approximate.", "A shell's centre is the mean energy of the middle 80% of its filled states, over all its element's atoms, and its marks are the means around their 10% and 90% points. Its count includes its share of the bonds, so a formally empty shell has one too.", "Energies are from the Fermi level, and states are counted down to −17 eV. A shell may have gaps between its marks, so its centre is a mean and needn't be a level. Weight in a distant band can pull a mark far out, and the centre too.", "Densities of states are of both spins, and are converged to about 5%, except beside narrow peaks and in dips. Those at the Fermi level are averaged over about 0.1 eV, so beside a steep edge they take in its tail.", "The rest of the states lies in shells that aren't named, such as most elements' outer s, or in no orbital, as between the atoms. Most metals' empty p shells aren't projected on, so their neighbours' counts and shares take in part of that weight.", "These states are calculated without spin–orbit coupling, which would split In 5p."], "values": {"filled_shells": {"In 5s": {"electrons_per_atom": 1.3, "centre_eV": -4.95, "lower_mark_eV": -8.3, "upper_mark_eV": -1.2}, "In 5p": {"electrons_per_atom": 2.0, "centre_eV": -3.2, "lower_mark_eV": -7.3, "upper_mark_eV": -0.5}}, "states_at_the_fermi_level_per_eV_per_atom": 0.43, "mean_states_per_eV_per_atom_in_ranges_from_the_fermi_level": {"−1.5 to 0 eV": 0.42, "−0.3 to 0 eV": 0.45, "0 to 0.3 eV": 0.41, "0 to 1.5 eV": 0.43}, "shares_at_the_fermi_level_percent": {"In 5p": 68, "In 5s": 24, "the rest": 8}, "states_at_the_fermi_level_per_eV_per_atom_of_its_element": {"In 5s": 0.13, "In 5p": 0.37}}, "structure": {"cell": {"a": 11.19, "b": 5.338, "c": 9.076, "beta": 106.9}, "sites": [["Mg", "4c", 0.2485, 0, 0.2541], ["In", "2a", 0, 0.1746, 0], ["In", "2b", 0, 0.4355, 0.5], ["In", "4c", 0.0043, 0.702, 0.2077], ["In", "4c", 0.168, 0.9761, 0.5445], ["In", "4c", 0.2609, 0.0043, 0.9091]], "relaxed_in": "r²SCAN", "starting_structure": "a calculated one from the Alexandria database"}, "ground_state": {"method": "r²SCAN", "program": "our DFT code", "energy_above_hull_meV_per_atom": 47, "magnetic_order": "none"}, "notes_on_the_results": {"notes": ["Within 1.5 eV of the Fermi level the density of states, per eV and atom and averaged over about 0.1 eV, is highest (0.48) at the upper end of that range. Within 1.5 eV of the Fermi level it is lowest (0.37) at −1.05 eV.", "The remaining notes are on the crystal's structure and ground state.", "Another structure of this formula, one built by analogy with a form of Mg₄TlIn₁₅, in space group P4/mmm, lies 24 meV per atom below the crystal."]}, "run_times": {"this_property": ["Our DFT code, r²SCAN single point with density of states (10 atoms, 256 k-points, 1,568-point k-mesh for the density of states): 94 s on 16 vCPUs (Intel Xeon)."]}}